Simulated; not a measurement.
{"formula": "Al2AmSe4", "space_group": "Cccm", "property": "effective masses", "method": {"name": "r²SCAN+rVV10 without spin–orbit coupling or phonons, as the bare bands' conductivity masses, averaged over each edge's carriers at 300 K", "program": "The DFT code and BoltzTraP2 26.3.1"}, "notes": ["A carrier's mass is the harmonic mean over directions.", "The distance to the next band is the least at one k-point, among the states within 0.1 eV of the edge.", "A density-of-states mass is that of one band with both spins which would hold as many carriers.", "The moments are held in their order, which a real crystal may have lost at 300 K. Another order, even of nearly the same energy, can halve or double a heavy mass.", "In reality an actinide's 5f bands are much changed by spin–orbit coupling and by correlation, which are left out, so the figures for any edge that is made of them are only a rough guide.", "Coordinates of k are in the reciprocal axes of the conventional cell.", "The remaining notes are on the crystal's structure and ground state.", "Nearly all the compounds of Am from which the hull is built are copies of like elements' compounds, so a missing competing phase is likelier than usual.", "A partly filled 5f shell has several states in r²SCAN, and a calculation can end in one that is up to 0.1 eV per atom above the lowest, with another gap and another ranking of the magnetic orders. In our tests against measurement, r²SCAN bound trivalent americium too weakly, by about 0.8 eV for each Am atom, and tetravalent by 0.4. So it can make americium divalent where it really isn't.", "The ground state's moments on americium are the spins alone, without the orbital moments that spin–orbit coupling brings. In trivalent americium, the usual kind, the orbital moment cancels the spin, so americium may really have no moment.", "r²SCAN puts the filled 5f levels of americium too high and the empty ones too low, so the real gap may be much wider than r²SCAN's.", "With spin–orbit coupling a gap in r²SCAN+rVV10 is usually too narrow, so it needn't be nearer the real one than the gap without.", "r²SCAN+rVV10 can choose the wrong magnetic order, or give one to a crystal that really has none."], "caution": "Some of these results are doubtful; see the notes after them.", "values": {"electron_mass_mₑ": 0.59, "electron_masses_by_direction_mₑ": {"along b": 0.45, "along a": 0.45, "along c": 1.5}, "electron_density_of_states_mass_mₑ": 0.44, "effective_density_of_conduction_states_at_300_K_per_cm3": 7.4e+18, "conduction_bottom_at": "Γ", "distance_to_the_next_conduction_band_of_its_spin_eV": 0.1, "distance_to_the_conduction_bottom_of_the_other_spin_eV": 0.44, "hole_mass_mₑ": 15, "hole_masses_by_direction_mₑ": {"along c": 11, "along b": 12, "along a": 27}, "hole_density_of_states_mass_mₑ": 8.7, "effective_density_of_valence_states_at_300_K_per_cm3": 6.4e+20, "valence_top_at": "near k = (0.19, 1, 0)", "distance_to_the_next_valence_band_of_its_spin_eV": 0.0, "distance_to_the_valence_top_of_the_other_spin_eV": 2.21}, "structure": {"cell": {"a": 6.214, "b": 10.717, "c": 10.762}, "sites": [["Al", "8l", 0.0011, 0.2591, 0], ["Am", "4a", 0, 0, 0.25], ["Se", "8k", 0.25, 0.25, 0.1701], ["Se", "8l", 0.2365, 0.9199, 0]], "relaxed_in": "r²SCAN+rVV10", "starting_structure": "a guess, made by putting other elements into another crystal's structure, with its cell estimated from like compounds, by learned potentials and a fit to DFT's volumes"}, "ground_state": {"method": "r²SCAN+rVV10", "program": "dft", "energy_above_hull_meV_per_atom": 0, "magnetic_order": "ferromagnetic"}, "notes_on_the_results": {"notes": ["Spin–orbit coupling, which is left out, takes much of r²SCAN+rVV10's gap, so the real masses may be far from these, and even several times lighter.", "HSE06 puts the valence top at Γ, so the holes' masses may differ from these.", "The gap of these bands, 1.00 eV, is well under HSE06's, 2.21, so their edges may be other states than the real ones, or have other shapes.", "The remaining notes are on the crystal's structure and ground state.", "One compound that might be among its lowest competing phases, Al₅Am₉Se₂₁ (structure by analogy, space group R3, with 70 atoms in its primitive cell), went uncalculated, so the energy above the hull may be too low."], "on_the_method": {"known_error": "We have no test on magnets or on bands as narrow as its holes', whose masses depend strongly on the functional, and whose real carriers often hop as small polarons."}}, "run_times": {"this_property": ["r²SCAN+rVV10 single point with band energies, 7 runs (14 atoms, 128 k-points, spin-polarised): from 49 s (bands at 1 k-point) to 3.5 min (bands at 320 k-points) on 16 vCPUs (Intel Xeon), summing to 14 min.", "BoltzTraP2, band interpolation and Boltzmann transport (14 atoms, 17 bands, 511 irreducible k-points): 17 s on 4 vCPUs (AMD EPYC).", "Together these used 3.8 vCPU-hours."]}}